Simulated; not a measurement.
{"formula": "CrPd5Bi", "space_group": "P4/mmm", "property": "magnetocrystalline anisotropy and orbital moments", "method": {"name": "r²SCAN with spin–orbit coupling, in the projected form, by second variation, summed by tetrahedra", "program": "dft", "known_error": "On 20 ferromagnetic metals in our tests, given their measured structures and orders, it had the measured easy direction for 16 and the anisotropy constant within a factor of two for 10, but another order can reverse its sign. r²SCAN has no unique form for spins that can tilt. On 60 random magnets with small cells, in the DFT code but with smearing, older PAW data and coarser k-meshes, the spin–orbit part in its multicollinear form, which we trust less, differed from the projected form's by a median of 21%, and had the other sign for 6. In the projected form, second variation came within 10% of self-consistent runs for 56 of the 58 of those that had both."}, "notes": ["In the calculated order, spins are opposed in all of the Cr–Cr pairs at 3.94 Å and in none at 5.58 Å. The real crystal's pattern can be another.", "With so heavy an element, second variation can be a third off a self-consistent result.", "The anisotropy is for 0 K, and includes the dipolar energy. We haven't tested the orbital moments against measurements.", "The remaining notes are on the crystal's structure and ground state.", "r²SCAN puts the magnetic metals Cr, Fe and Co too low in energy beside many of their compounds, so one that has been made can seem unstable, most of all where that element is among its competing phases.", "r²SCAN can give a metal moments that are too large, or that the real one lacks, and can choose the wrong order."], "structure": {"cell": {"a": 3.945, "c": 7.752}, "sites": [["Cr", "1a", 0, 0, 0], ["Pd", "1c", 0.5, 0.5, 0], ["Pd", "4i", 0, 0.5, 0.2487], ["Bi", "1d", 0.5, 0.5, 0.5]], "relaxed_in": "r²SCAN", "starting_structure": "a calculated one from the Open Quantum Materials Database"}, "values": {"anisotropy_constant_MJ_per_m3": -1.71, "anisotropy_energy_meV_per_magnetic_atom": -1.3, "easy_plane_at_right_angles_to": "c", "direction_is_clear_of_the_k_point_error": true, "orbital_moments_μB": {"spins along c": {"Cr": 0.025}, "spins along a": {"Cr": 0.043}}}, "ground_state": {"method": "r²SCAN", "program": "dft", "energy_above_hull_meV_per_atom": 27, "magnetic_order": "antiferromagnetic"}, "notes_on_the_results": {"notes": ["Spin–orbit coupling is added to the collinear state by second variation. In r²SCAN the spin moments within atomic spheres are Cr ±3.46 μB.", "The spins lie in the plane at right angles to c. Along c they cost 1.29 meV per magnetic atom more, so K = −1.71 MJ/m³, to within about 0.27 from the k-points and how they are summed.", "In meV per magnetic atom, the energy along a less that along c is made of −0.90 from spin–orbit coupling in second variation with smearing, −0.41 from removing the smearing and +0.02 from the dipolar fields between the atoms (without a sample's shape). Half the change in each element's spin–orbit energy is Cr +0.16, Pd −0.88, Bi −0.01. That splits what two elements cause together equally between them, and would add up to the first part if second order were exact.", "Orbital moments are means over a site's atoms, projected on orthogonalised (Löwdin) atomic orbitals, in second variation, and positive where parallel to the atom's spin.", "The dipolar part is summed over the spin density of the run without spin–orbit coupling. It leaves out each atom's field on itself, taking an atom to be all the points that lie nearest to it.", "In its projected form, r²SCAN sees the spin density only along the direction that is being tested, so a tilt of the spins away from that direction has no exchange field.", "The finest k-mesh has 3,969 points. The directions' energies are summed on it by tetrahedra, which have no smearing but converge more slowly with the k-mesh. The density, the spin and orbital moments and the elements' shares have a Gaussian smearing of 0.1 eV. The PAW data and the cutoff, of 528 eV, are the defaults of the DFT code."]}, "run_times": {"this_property": ["r²SCAN single point (14 atoms, 147 k-points, spin-polarised): 35 s on 4 vCPUs (Intel Xeon).", "NumPy and SciPy, dipolar sum over the spin density: 13 s on 4 vCPUs (Intel Xeon).", "r²SCAN single point with force-theorem magnetic anisotropy, continued from the converged state, 2 runs (14 atoms, 147 k-points, spin-polarised): 4.5 min (1,176-point k-mesh for the non-self-consistent bands) and 9.0 min (3,969-point k-mesh for the non-self-consistent bands) on 4 vCPUs (Intel Xeon).", "Together these used 57 vCPU-minutes."]}}